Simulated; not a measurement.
{"material": "amorphous SiO₂/largely crystalline HfO₂ with an oxide layer of 75% Al and 25% Ac", "family": "dipole layers between amorphous silica and largely crystalline hafnia", "design": {"dopant": "Ac", "codopant": "Al", "share": 75}, "added_cations_1e14_per_cm2": {"Ac": 1.81, "Al": 5.44}, "method": "Learned potentials made this structure. NEP89 quenched the two films, and PET-MAD relaxed them, and then, with every mass set to 25 u, melted the middle of the stack at 5000 K, held it at 3200 K for 4.5 ps, cooled it to 1400 K in 9 ps and then to 100 K, and relaxed it. r²SCAN at 500 eV (PAW, Γ point, dipole correction) then relaxed it for up to 12 steps, towards 0.12 eV/Å. Atoms tagged 0 stayed where the potentials put them, and those tagged 2 moved as one body. The undoped stacks' and crystalline oxides' values were calculated beforehand in the DFT code, with the same PAW files. A threshold shift is the vacuum step of a blank, which is the same stack with a layer of HfO₂, less this stack's.", "check_against_measurements": "This method missed its check: for six elements, differences between mean shifts were 0.32 V off, where 0.25 was allowed and predicting no change gives 0.44. That supports a large change's direction, and not its size. The other quantities are unchecked. No measured shift was compared for Ac. Measured with Al alone, in other stacks: +40 mV for each 10¹⁴/cm² (Suarez-Segovia et al., IEEE Electron Device Letters), and +0.12 V for 0.56 nm of its oxide (Zheng et al., IEEE Transactions on Electron Devices, 2022).", "limits": "There is no silicon channel, gate metal or fixed charge, and the layer was put at the interface by hand. The potentials have no explicit long-range electrostatics. PET-MAD's energies favour large dipoles more than r²SCAN's do, so it probably exaggerates differences between layers. The slab's free faces can set its gap. The melt's height is fixed by an assumed volume for each oxide, which the added thickness mostly repeats.", "note": "This is one small glass. Its step scatters from glass to glass by 0.6 to 1.2 V, depending on the layer, so only the mean of many is a prediction. A state's shares are as the DFT code divides it among the atoms, and another division would give other shares.", "zero_of_the_shifts": "The blank only adds HfO₂ to HfO₂, which should shift nothing, yet its vacuum step lies 0.26 ± 0.05 V from that of the stack with no layer, for an unknown cause. So the zero of these shifts is unsure by about that much, and those from the blank were mostly more negative than the measured ones. This layer's mean shift is negative from the blank and positive from the stack with no layer, so the calculation doesn't show which way it moves a threshold.", "threshold_shift_of_all_cells_V": {"mean": -0.082, "standard_error": 0.082, "cells": 128, "mean_from_the_stack_with_no_layer": 0.183}, "r2SCAN": {"vacuum_step_hafnia_less_silica_eV": -1.607, "slab_gap_eV": 4.04, "highest_filled_state_shares": {"O": 0.93, "Si": 0.0, "Hf": 0.05, "Al": 0.01, "Ac": 0.0}, "lowest_empty_state_shares": {"O": 0.51, "Si": 0.01, "Hf": 0.42, "Al": 0.02, "Ac": 0.04}, "threshold_shift_V": 0.184, "largest_force_left_eV_per_angstrom": 0.082, "dopants": {"Ac": {"effective_coordination_number": 4.94, "oxygen_bond_angstrom": 2.527, "share_of_its_oxygens_on_Si": 0.5, "share_of_its_oxygens_on_Hf": 0.4}, "Al": {"effective_coordination_number": 3.69, "oxygen_bond_angstrom": 1.756, "share_of_its_oxygens_on_Si": 0.68, "share_of_its_oxygens_on_Hf": 0.21}}, "Si_O_Si_bridges": 40, "oxygens_on_one_Si": 16, "O_O_bonds": 0}, "structure_from_the_learned_potentials": {"cell_angstrom": [10.5, 10.5, 29.0], "elements": "O O Si O O O O O O Si Si O Si Si Si O O O Si O O O Si O O O Si Si O O Si O O O Si O Si O O Si O O O O O Si O Si O Si Si O O Si Si Si O O O O O Si O O O O Si Si O O O O Hf Hf O Hf O O Hf O Hf O O Hf Hf O Hf O Hf O O O O O O Hf O O O O O Hf O Hf O O Hf Hf O O Hf O O O O O O O O O Hf O O O O Hf O O Hf Hf Hf O O Hf O Hf Hf O O O O O Hf O O Al Al O Al O O O Al O O O O O Ac Ac O Al O Al", "tags": "10000100011111010100010000011110100100011101110110011100100100010010101011121212111122212122221111112211112121212221212212112212111122222222112211111111111111111111", "positions_angstrom": [[5.229, 4.277, 10.288], [2.27, 1.735, 8.498], [4.449, 5.534, 6.301], [8.019, 7.15, 5.308], [8.524, 3.012, 6.533], [0.848, 7.67, 10.54], [5.318, 6.712, 5.56], [0.569, 9.319, 8.748], [6.514, 10.289, 7.798], [2.866, 0.748, 9.646], [2.544, 7.169, 14.881], [5.73, 8.707, 9.804], [2.246, 4.945, 12.492], [0.099, 8.69, 14.182], [6.81, 8.898, 8.616], [7.867, 1.644, 13.069], [5.598, 1.404, 5.935], [8.326, 9.028, 9.231], [6.651, 0.181, 6.2], [6.735, 7.722, 7.506], [9.37, 0.597, 7.952], [3.712, 8.277, 14.947], [8.494, 4.187, 7.645], [1.124, 5.967, 8.424], [9.398, 8.479, 6.999], [2.342, 7.92, 7.277], [1.857, 1.486, 6.91], [9.924, 3.696, 10.256], [4.234, 1.307, 10.292], [2.891, 6.166, 16.146], [8.295, 1.58, 11.452], [7.057, 4.287, 8.346], [3.658, 4.122, 12.438], [2.818, 5.676, 6.207], [5.484, 4.293, 8.69], [10.11, 5.296, 10.491], [4.62, 2.615, 6.433], [8.17, 0.663, 5.764], [8.886, 5.684, 7.229], [5.022, 8.627, 11.286], [1.047, 4.215, 13.236], [3.432, 8.496, 11.316], [1.88, 10.378, 6.679], [5.724, 7.489, 12.153], [0.68, 2.803, 10.693], [0.918, 6.167, 10.061], [4.791, 5.529, 7.896], [1.157, 0.474, 16.122], [5.359, 10.109, 12.027], [1.972, 9.331, 7.912], [1.638, 6.504, 6.957], [8.612, 3.138, 11.084], [0.209, 9.9, 15.32], [5.138, 3.97, 11.853], [9.27, 1.555, 6.629], [6.573, 7.714, 5.886], [9.538, 0.617, 11.302], [0.367, 1.914, 6.352], [4.869, 4.063, 5.701], [6.951, 1.152, 10.618], [4.868, 2.918, 8.035], [9.285, 6.987, 6.347], [3.149, 9.836, 8.904], [6.389, 4.502, 12.741], [9.59, 3.572, 8.673], [6.321, 9.27, 5.414], [5.48, 1.018, 11.274], [9.541, 9.507, 8.255], [1.834, 0.259, 10.859], [3.066, 2.214, 6.113], [2.111, 5.515, 11.006], [0.346, 6.641, 5.955], [5.037, 4.446, 19.521], [8.532, 4.327, 19.647], [5.692, 3.525, 17.633], [3.202, 0.778, 22.155], [8.317, 0.465, 17.803], [8.452, 9.87, 21.676], [5.022, 9.863, 19.449], [6.701, 7.465, 23.689], [10.226, 1.949, 18.283], [6.188, 9.522, 15.358], [8.485, 2.993, 17.984], [6.781, 1.927, 18.344], [10.202, 6.026, 22.166], [3.198, 4.652, 23.64], [8.455, 3.361, 23.262], [1.631, 8.159, 18.435], [4.953, 8.613, 23.26], [6.973, 2.929, 15.257], [1.453, 7.142, 21.874], [4.95, 1.897, 21.869], [4.952, 7.144, 21.871], [3.2, 9.902, 23.623], [8.633, 8.167, 17.875], [8.398, 9.613, 19.396], [10.194, 5.791, 20.136], [5.289, 0.511, 17.742], [10.212, 3.232, 19.909], [8.74, 5.67, 18.159], [10.2, 7.464, 23.689], [3.202, 6.025, 22.166], [0.847, 0.184, 17.715], [1.606, 4.172, 19.554], [6.721, 3.192, 19.91], [10.14, 0.58, 19.918], [6.701, 6.028, 22.163], [4.405, 9.797, 16.242], [10.206, 2.212, 23.682], [1.387, 2.862, 18.102], [8.452, 8.616, 23.261], [0.283, 1.86, 15.875], [8.457, 4.62, 21.683], [1.456, 1.896, 21.864], [1.447, 9.868, 21.676], [6.699, 0.532, 19.955], [6.704, 9.908, 23.632], [5.065, 4.927, 15.027], [4.957, 9.869, 21.677], [10.207, 4.654, 23.64], [1.276, 9.797, 19.55], [3.202, 2.208, 23.689], [3.224, 5.913, 19.991], [0.842, 1.484, 13.337], [4.947, 4.618, 21.683], [4.951, 3.361, 23.264], [6.584, 8.524, 19.332], [6.702, 4.655, 23.634], [3.111, 6.773, 18.164], [7.034, 6.792, 18.165], [10.301, 6.983, 18.574], [8.98, 8.532, 14.165], [8.45, 7.145, 21.872], [10.204, 0.777, 22.156], [6.702, 2.215, 23.685], [1.452, 8.612, 23.26], [6.702, 0.779, 22.157], [3.204, 7.462, 23.692], [10.201, 9.906, 23.631], [8.453, 1.896, 21.869], [3.153, 0.033, 19.917], [4.188, 8.65, 17.881], [1.455, 3.361, 23.262], [1.452, 4.617, 21.681], [5.021, 6.044, 18.14], [6.244, 4.321, 16.145], [6.794, 2.965, 13.539], [5.425, 2.336, 12.321], [3.392, 4.732, 15.132], [0.973, 7.512, 14.95], [2.726, 0.302, 15.847], [0.914, 9.039, 12.869], [1.752, 8.903, 11.349], [7.002, 5.956, 16.297], [6.846, 5.771, 19.958], [2.813, 6.031, 13.706], [10.108, 8.548, 19.882], [2.59, 3.277, 15.216], [8.306, 0.258, 15.186], [6.428, 7.212, 14.26], [3.444, 3.358, 19.66], [1.175, 2.802, 14.37], [1.36, 5.646, 18.149], [0.611, 1.335, 11.651]]}, "structure_after_r2SCAN": {"cell_angstrom": [10.5, 10.5, 29.0], "elements": "O O Si O O O O O O Si Si O Si Si Si O O O Si O O O Si O O O Si Si O O Si O O O Si O Si O O Si O O O O O Si O Si O Si Si O O Si Si Si O O O O O Si O O O O Si Si O O O O Hf Hf O Hf O O Hf O Hf O O Hf Hf O Hf O Hf O O O O O O Hf O O O O O Hf O Hf O O Hf Hf O O Hf O O O O O O O O O Hf O O O O Hf O O Hf Hf Hf O O Hf O Hf Hf O O O O O Hf O O Al Al O Al O O O Al O O O O O Ac Ac O Al O Al", "tags": "10000100011111010100010000011110100100011101110110011100100100010010101011121212111122212122221111112211112121212221212212112212111122222222112211111111111111111111", "positions_angstrom": [[5.246, 4.291, 10.277], [2.27, 1.735, 8.498], [4.449, 5.534, 6.301], [8.019, 7.15, 5.308], [8.524, 3.012, 6.533], [0.892, 7.698, 10.551], [5.318, 6.712, 5.56], [0.569, 9.319, 8.748], [6.514, 10.289, 7.798], [2.901, 0.76, 9.635], [2.755, 7.323, 14.843], [5.742, 8.719, 9.799], [2.371, 5.09, 12.472], [0.328, 8.795, 14.237], [6.81, 8.898, 8.616], [7.917, 1.684, 13.048], [5.598, 1.404, 5.935], [8.328, 9.029, 9.231], [6.651, 0.181, 6.2], [6.735, 7.722, 7.506], [9.37, 0.597, 7.952], [3.829, 8.504, 14.918], [8.494, 4.187, 7.645], [1.124, 5.967, 8.424], [9.398, 8.479, 6.999], [2.342, 7.92, 7.277], [1.857, 1.486, 6.91], [9.973, 3.724, 10.241], [4.273, 1.331, 10.267], [3.214, 6.313, 16.063], [8.35, 1.612, 11.443], [7.057, 4.287, 8.346], [3.771, 4.244, 12.454], [2.818, 5.676, 6.207], [5.484, 4.293, 8.69], [10.166, 5.32, 10.497], [4.62, 2.615, 6.433], [8.17, 0.663, 5.764], [8.886, 5.684, 7.229], [5.065, 8.652, 11.295], [1.155, 4.383, 13.216], [3.484, 8.498, 11.304], [1.88, 10.378, 6.679], [5.798, 7.538, 12.156], [0.737, 2.842, 10.656], [0.969, 6.197, 10.059], [4.791, 5.529, 7.896], [1.45, 0.672, 16.031], [5.384, 10.15, 12.0], [1.972, 9.331, 7.912], [1.638, 6.504, 6.957], [8.674, 3.167, 11.08], [0.486, 10.06, 15.297], [5.227, 4.009, 11.844], [9.27, 1.555, 6.629], [6.573, 7.714, 5.886], [9.616, 0.667, 11.332], [0.367, 1.914, 6.352], [4.869, 4.063, 5.701], [7.0, 1.186, 10.615], [4.868, 2.918, 8.035], [9.285, 6.987, 6.347], [3.149, 9.836, 8.904], [6.539, 4.512, 12.647], [9.59, 3.572, 8.673], [6.321, 9.27, 5.414], [5.518, 1.059, 11.259], [9.541, 9.507, 8.255], [1.879, 0.283, 10.85], [3.066, 2.214, 6.113], [2.203, 5.568, 10.957], [0.346, 6.641, 5.955], [5.349, 4.68, 19.426], [8.858, 4.564, 19.533], [5.954, 3.735, 17.564], [3.546, 1.013, 22.044], [8.646, 0.711, 17.729], [8.796, 10.104, 21.565], [5.358, 10.105, 19.31], [7.044, 7.699, 23.578], [10.551, 2.188, 18.177], [6.448, 9.608, 15.259], [8.796, 3.239, 17.884], [7.094, 2.169, 18.249], [10.545, 6.26, 22.055], [3.542, 4.886, 23.529], [8.799, 3.596, 23.151], [1.98, 8.394, 18.346], [5.297, 8.847, 23.149], [7.192, 3.058, 15.227], [1.797, 7.376, 21.763], [5.294, 2.131, 21.758], [5.296, 7.378, 21.76], [3.543, 10.137, 23.512], [8.959, 8.412, 17.778], [8.729, 9.846, 19.295], [10.536, 6.026, 20.024], [5.637, 0.724, 17.603], [10.534, 3.468, 19.801], [9.073, 5.918, 18.053], [10.544, 7.698, 23.578], [3.546, 6.26, 22.055], [1.173, 0.412, 17.631], [1.916, 4.415, 19.445], [7.044, 3.433, 19.817], [10.49, 0.818, 19.823], [7.045, 6.263, 22.052], [4.68, 9.97, 16.114], [10.549, 2.446, 23.572], [1.713, 3.1, 17.995], [8.796, 8.85, 23.15], [0.54, 2.045, 15.806], [8.801, 4.855, 21.572], [1.8, 2.13, 21.753], [1.791, 10.102, 21.565], [7.03, 0.773, 19.852], [7.048, 10.142, 23.521], [5.34, 5.059, 14.916], [5.301, 10.103, 21.566], [10.55, 4.888, 23.529], [1.62, 10.034, 19.445], [3.546, 2.443, 23.578], [3.555, 6.161, 19.889], [1.057, 1.63, 13.287], [5.291, 4.852, 21.572], [5.295, 3.596, 23.153], [6.916, 8.766, 19.218], [7.046, 4.889, 23.523], [3.444, 7.0, 18.05], [7.36, 7.023, 18.058], [10.638, 7.232, 18.467], [9.217, 8.634, 14.222], [8.794, 7.379, 21.761], [10.548, 1.011, 22.045], [7.046, 2.449, 23.574], [1.796, 8.846, 23.15], [7.046, 1.013, 22.046], [3.548, 7.696, 23.581], [10.545, 10.14, 23.52], [8.797, 2.13, 21.758], [3.496, 0.269, 19.817], [4.513, 8.869, 17.789], [1.798, 3.595, 23.151], [1.796, 4.851, 21.57], [5.35, 6.278, 18.051], [6.497, 4.499, 16.072], [6.89, 3.023, 13.526], [5.458, 2.369, 12.322], [3.666, 4.893, 15.027], [1.173, 7.617, 15.024], [3.013, 0.541, 15.738], [1.085, 9.09, 12.886], [1.825, 8.937, 11.332], [7.29, 6.104, 16.224], [7.187, 6.013, 19.85], [2.961, 6.202, 13.639], [10.447, 8.787, 19.773], [2.825, 3.459, 15.101], [8.548, 0.414, 15.187], [6.921, 7.302, 14.102], [3.754, 3.608, 19.582], [1.391, 2.962, 14.306], [1.686, 5.886, 18.046], [0.696, 1.397, 11.641]]}, "run_times": ["melt and quench of 2 cells with the learned potential PET-MAD, 64 runs (164 atoms): 2,962 to 7,570 s each on 4 vCPUs (AMD EPYC).", "r²SCAN relaxation, 128 runs (164 atoms): 256 to 1,338 s each on 16 vCPUs (AMD EPYC, Intel Xeon).", "HSE06 single point, 4 runs (164 atoms): 573 to 1,251 s each on 16 vCPUs (AMD EPYC, Intel Xeon)."]}